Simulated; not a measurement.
{"formula": "Zn2Ga4Al5", "space_group": "P-1", "property": "orbital make-up of the electronic states", "method": {"name": "r²SCAN, with Löwdin's projections of the states", "program": "our DFT code", "known_error": "In our tests on 61 crystals, our DFT code and VASP agreed within 0.05 eV on a centre and 1 point on a share nine times in ten, but another choice of orbitals often changes a share by 10 to 60% of itself, and typically moves a centre by 0.1 eV, or by 0.3 for an early metal's d and 0.7 for a metal's p."}, "notes": ["Our DFT code projects the states on free atoms' orbitals, made orthogonal by Löwdin's method, and our own script averages over energy, so counts and shares are approximate.", "A shell's centre is the mean energy of the middle 80% of its filled states, over all its element's atoms, and its marks are the means around their 10% and 90% points. Its count includes its share of the bonds, so a formally empty shell has one too.", "In our tests against measurement (in arXiv:1505.05245 and arXiv:2007.11150), r²SCAN put the d states of Zn and Cd 1.6 to 3.2 eV too high.", "Energies are from the Fermi level, and states are counted down to −17 eV. A shell may have gaps between its marks, so its centre is a mean and needn't be a level. Weight in a distant band can pull a mark far out, and the centre too.", "Densities of states are of both spins, and are converged to about 5%, except beside narrow peaks and in dips. Those at the Fermi level are averaged over about 0.1 eV, so beside a steep edge they take in its tail.", "The rest of the states lies in shells that aren't named, such as most elements' outer s, or in no orbital, as between the atoms. Most metals' empty p shells aren't projected on, so their neighbours' counts and shares take in part of that weight.", "The remaining notes are on the crystal's structure and ground state.", "The crystal's structure is within 0.1 Å of space group C2/m."], "caution": "The crystal's structure or ground state is in some doubt; see the notes after the results.", "structure": {"cell": {"a": 2.924, "b": 4.823, "c": 13.843, "alpha": 97.2, "beta": 84.34, "gamma": 107.65}, "sites": [["Zn", "2i", 0.1082, 1.022, 0.806], ["Ga", "2i", 0.3168, 0.5453, 0.9091], ["Ga", "2i", 0.3637, 0.298, 0.5614], ["Al", "1a", 0, 0, 0], ["Al", "2i", 0.1377, 0.5415, 0.2682], ["Al", "2i", 0.3842, 0.1228, 0.3607]], "relaxed_in": "r²SCAN", "starting_structure": "a calculated one from the Alexandria database"}, "values": {"filled_shells": {"Zn 3d": {"electrons_per_atom": 9.9, "centre_eV": -7.9, "lower_mark_eV": -8.2, "upper_mark_eV": -7.5}, "Ga 4s": {"electrons_per_atom": 1.2, "centre_eV": -5.73, "lower_mark_eV": -10.3, "upper_mark_eV": -1.1}, "Ga 4p": {"electrons_per_atom": 2.1, "centre_eV": -4.28, "lower_mark_eV": -9.0, "upper_mark_eV": -0.8}, "Al 3p": {"electrons_per_atom": 2.2, "centre_eV": -4.53, "lower_mark_eV": -9.3, "upper_mark_eV": -0.9}}, "states_at_the_fermi_level_per_eV_per_atom": 0.32, "mean_states_per_eV_per_atom_in_ranges_from_the_fermi_level": {"−1.5 to 0 eV": 0.34, "−0.3 to 0 eV": 0.32, "0 to 0.3 eV": 0.33, "0 to 1.5 eV": 0.36}, "shares_at_the_fermi_level_percent": {"Al 3p": 32, "Ga 4p": 28, "Ga 4s": 11, "Zn 3d": 1, "the rest": 29}, "states_at_the_fermi_level_per_eV_per_atom_of_its_element": {"Zn 3d": 0.013, "Ga 4s": 0.095, "Ga 4p": 0.25, "Al 3p": 0.23}}, "ground_state": {"method": "r²SCAN", "program": "our DFT code", "energy_above_hull_meV_per_atom": 93, "magnetic_order": "none"}, "notes_on_the_results": {"notes": ["Within 1.5 eV of the Fermi level the density of states, per eV and atom and averaged over about 0.1 eV, is highest (0.38) at the upper end of that range. Within 1.5 eV of the Fermi level it is lowest (0.31) at −1.45 eV.", "The remaining notes are on the crystal's structure and ground state.", "The crystal's relaxation moved far from the starting structure."]}, "run_times": {"this_property": ["Our DFT code, r²SCAN single point with density of states (11 atoms, 312 k-points, 1,680-point k-mesh for the density of states): 50 s on 16 vCPUs (AMD EPYC)."]}}